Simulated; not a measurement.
{"what": "The passage of one Cu atom through graphene with no defect.", "series": ["Metals through graphene with no defect (the metal changes)", "Cu through graphene with no defect, under biaxial tension (the strain changes)", "Cu through openings in graphene (the opening changes)", "Cu through sheets with no defect (the sheet changes)"], "method": "Plane-wave PAW DFT in our DFT code, with a smooth cutoff about 450 eV, Gaussian smearing of 0.05 eV, a dipole correction and a search for lower electronic states at each minimum and top. Structures, and every value that names no other method, are from r²SCAN+rVV10 on a shifted 2×2 k-mesh, at its own lattice constant. The values of HSE06+rVV10, rev-vdW-DF2, RPBE are single points at those structures, and not their own minima or saddles. HSE06's rVV10 has our DFT code's own fitted damping. RPBE has no dispersion. Each value under energies includes the change that r²SCAN+rVV10 gave on a shifted 4×4 k-mesh. The periodic cell is neutral, with one guest, and the sheet free-standing, with no substrate, metal film or field. Energies are static, with no zero-point or thermal terms, and with collinear spin and no spin–orbit coupling.", "search": "The learned potential PET-MAD-S 1.6 proposed the structures: it dropped the atom on up to ten spots of each face (or of one, where they're alike) and put it at 16 random places in the sheet, all within 2.3 Å of the cell's middle, and relaxed 8 ways through, of which 2 had their minima relaxed in DFT. The minima and tops given here were then relaxed in r²SCAN+rVV10, with every atom free and the cell fixed, the tops by a climbing elastic band. The atom was also dropped on any of the usual sites that those lacked in r²SCAN+rVV10 itself. The path is the lowest over all those hops, which may be joined through copies by symmetry. Hops that looked far lower than the highest weren't climbed. No path was tried on which the atom stays behind in place of one of the sheet's, so a lower route may exist.", "lab_check": "The barriers are unchecked, as we found no measured one for a metal's passage through a known opening. Against related measurements, mostly on supported sheets or bulk crystals, r²SCAN+rVV10 missed two of our marks. Taking a top under the free atom's energy plus 0.3 eV as passable, it gave 4 of 5 reported outcomes (3 of them inferred with DFT's help), but not the only one that was blocked, Au at bilayer silica. For K on graphene it gave a binding 46% (0.46 eV) stronger, and a height just over 7% lower, than those on graphite, against marks of 25% and 7%. It met our marks on 6 bond lengths in graphene's holes (1.2% off on average; 4 are EXAFS fits of N-doped carbon powders) and on adatoms' sites and magnetism (5 of 6 right, but not Co's site).", "known_errors": "The search can miss a lower path or minimum. A second one, with other random starts and twice the effort, moved 5 of 58 random cases' barriers by over 0.1 eV: one down by 0.4 eV (53%), and four up by 8 to 14%. Another learned potential led DFT to a barrier over 0.1 eV lower in 2 of 27 (by 4 to 5%), and to such a deeper minimum in 1 of 28 (by 7% of its binding). Cells about twice as large moved 10 barriers by 0.05 eV on average (1.5% of their mean, but 45% of the smallest), and their binding energies by up to 7%, though the cases that depend most on the k-mesh weren't among them. In 4 cases VASP, on the same structures, differed by up to 0.02 eV in the barrier (at most 8%) and up to 0.13 eV in the binding energy (29% of that one).", "definitions": "A minimum counts if the guest has pulled none of the sheet's atoms from its place, or else only where no other was found. A landing is the lowest such one that an atom dropped from that side relaxed into, which can lie within the sheet, or at which the proposed paths stopped at over 0.5 Å from the middle on that side, if the way from there has the same top. A barrier is the path's top over that landing, so it leaves out the energy to get away again afterwards. The binding energy is the free atom's and the empty sheet's, less that of the deepest minimum that counts, which needn't lie on the path. A height is over the sheet's middle plane, as that lies about the atom. The solid metal is fcc Cu.", "empty_sheet": {"cell": "C72", "unstrained_lattice_constant_A": 2.455, "faces_are_alike": true, "widest_straight_channel_radius_to_the_nuclei_A": 1.42, "buckling_A": 0.02, "cell_moment_muB": {"r²SCAN+rVV10": 0.0, "HSE06+rVV10": 0.0, "rev-vdW-DF2": 0.0, "RPBE": 0.0}, "work_function_of_the_upper_face_eV": 4.26}, "free_atom_moment_muB": {"r²SCAN+rVV10": 1.0, "HSE06+rVV10": 1.0, "rev-vdW-DF2": 1.0, "RPBE": 1.0}, "energies": {"barrier_from_above_eV": {"r²SCAN+rVV10": 8.56, "HSE06+rVV10": 9.47, "rev-vdW-DF2": 8.3, "RPBE": 8.11}, "binding_energy_eV": {"r²SCAN+rVV10": 0.63, "HSE06+rVV10": 0.25, "rev-vdW-DF2": 0.38, "RPBE": -0.1}, "top_over_the_free_atom_eV": {"r²SCAN+rVV10": 7.93, "HSE06+rVV10": 9.22, "rev-vdW-DF2": 7.92, "RPBE": 8.21}, "deepest_minimum_over_the_solid_metal_eV": {"r²SCAN+rVV10": 3.51}, "top_over_the_solid_metal_eV": {"r²SCAN+rVV10": 12.07}}, "agreement": {"barrier_from_above": "The 4 functionals span 1.36 eV (16% of r²SCAN+rVV10's value), and agree on the sign.", "binding_energy": "The 4 functionals span 0.73 eV (116% of r²SCAN+rVV10's value), and differ in sign.", "top_over_the_free_atom": "The 4 functionals span 1.30 eV (16% of r²SCAN+rVV10's value), and agree on the sign."}, "rates": {"about": "log₁₀ of the passages a second of an atom at the upper landing, by Arrhenius's law with an assumed, and not calculated, attempt frequency of 10¹³ per second. It leaves out getting away on the far side, and the atom's leaving by easier ways.", "at_100_C": {"r²SCAN+rVV10": -102.6, "HSE06+rVV10": -114.9, "rev-vdW-DF2": -99.1, "RPBE": -96.5, "spread_in_decades": 18.4}, "at_400_C": {"r²SCAN+rVV10": -51.1, "HSE06+rVV10": -57.9, "rev-vdW-DF2": -49.1, "RPBE": -47.7, "spread_in_decades": 10.2}}, "landing_from_above": {"height_A": 2.08, "nearest_neighbours_A": {"C": [2.16, 2.16]}, "guest_hirshfeld_moment_muB": 0.79, "guest_bader_charge_e": 0.1, "largest_move_of_a_sheet_atom_A": 0.08, "cell_moment_muB": {"r²SCAN+rVV10": 1.0, "HSE06+rVV10": 1.0, "rev-vdW-DF2": 1.0, "RPBE": 1.0}, "work_function_of_the_upper_face_eV": 4.27}, "top_of_the_path": {"height_A": -0.49, "nearest_neighbours_A": {"C": [1.86, 1.86, 1.86, 1.86]}, "guest_hirshfeld_moment_muB": 0.09, "guest_bader_charge_e": 0.71, "sheet_bonds_opened": ["C–C from 1.42 to 3.04 Å", "C–C from 1.42 to 3.05 Å"], "largest_move_of_a_sheet_atom_A": 2.08, "cell_moment_muB": {"r²SCAN+rVV10": 1.0, "HSE06+rVV10": 1.0, "rev-vdW-DF2": 1.0, "RPBE": 1.0}, "work_function_of_the_upper_face_eV": 4.73, "energy_of_bending_the_sheet_alone_eV": 12.89}, "path": {"about": "From above to below, in r²SCAN+rVV10, without the finer mesh. Energies count from the landing from above, and the images' include the smearing's entropy.", "steps": [{"minimum_eV": 0.0, "height_A": 2.08, "nearest_neighbours_A": {"C": [2.16, 2.16]}}, {"hop": "climbed", "top_eV": 7.79, "images_height_A": [2.08, 2.11, 2.09, 2.06, 1.79, 1.44, 1.27, 0.9, 0.69], "images_eV": [0.0, 0.01, 0.0, 0.07, 1.03, 5.25, 7.64, 7.79, 7.7], "images_cell_moment_muB": [1.0, 1.0, 1.0, 1.0, 1.0, 1.0, 1.0, 1.0, 1.0]}, {"minimum_eV": 7.7, "height_A": 0.69, "nearest_neighbours_A": {"C": [1.92, 1.92, 2.05, 2.06, 2.13, 2.13]}}, {"hop": "climbed", "top_eV": 8.58, "images_height_A": [0.69, 0.41, -0.49, -1.0, -1.52, -2.05, -2.11, -2.08], "images_eV": [7.7, 7.86, 8.58, 8.38, 6.18, 0.99, 0.18, 0.0], "images_cell_moment_muB": [1.0, 1.0, 1.0, 1.0, 0.0, 1.0, 1.0, 1.0]}, {"minimum_eV": 0.0, "height_A": -2.08, "nearest_neighbours_A": {"C": [2.16, 2.16]}}], "higher_paths_tops_eV": [9.42]}, "structures": {"about": "Cartesian positions in Å, from r²SCAN+rVV10, of the guest and of 24 of the sheet's atoms about its way.", "cell": [[14.728, 0.0, 0.0], [-7.364, 12.755, 0.0], [0.0, 0.0, 14.0]], "empty": ["C 0.00 1.42 0.00", "C 1.23 0.71 0.01", "C -1.23 3.54 0.00", "C 0.00 2.83 0.00", "C 2.45 -2.83 0.00", "C 1.23 -0.71 0.01", "C 2.45 -1.42 0.01", "C 2.45 1.42 0.01", "C 3.68 0.71 0.01", "C 1.23 3.54 0.00", "C 2.45 2.83 0.01", "C 3.68 -0.71 0.01", "C -3.68 0.71 0.00", "C -2.45 -2.83 0.00", "C -1.23 -3.54 0.00", "C -3.68 -0.71 0.00", "C -2.45 -1.42 0.00", "C -2.45 1.42 0.00", "C -1.23 0.71 0.00", "C -2.45 2.83 -0.01", "C 0.00 -2.83 0.01", "C 1.23 -3.54 0.00", "C -1.23 -0.71 0.00", "C 0.00 -1.42 0.01"], "landing_from_above": ["Cu -1.22 0.00 2.13", "C 0.01 1.42 0.03", "C 1.23 0.71 0.01", "C -1.23 3.55 0.01", "C 0.00 2.84 0.01", "C 2.46 -2.84 -0.01", "C 1.23 -0.71 0.01", "C 2.46 -1.42 0.00", "C 2.46 1.42 0.00", "C 3.68 0.71 -0.01", "C 1.23 3.55 0.00", "C 2.46 2.84 -0.01", "C 3.68 -0.71 -0.01", "C -3.69 0.71 0.02", "C -2.46 -2.84 0.02", "C -1.23 -3.55 0.01", "C -3.69 -0.71 0.02", "C -2.46 -1.42 0.03", "C -2.46 1.42 0.03", "C -1.23 0.72 0.09", "C -2.46 2.84 0.01", "C 0.00 -2.84 0.01", "C 1.23 -3.55 0.00", "C -1.23 -0.72 0.09", "C 0.01 -1.42 0.03"], "top_of_the_path": ["Cu -0.54 0.00 -0.92", "C 0.17 1.38 0.11", "C 1.35 0.72 0.47", "C -1.21 3.47 -0.31", "C 0.05 2.77 -0.03", "C 2.50 -2.85 0.38", "C 1.35 -0.72 0.47", "C 2.55 -1.44 0.55", "C 2.55 1.44 0.55", "C 3.76 0.71 0.61", "C 1.26 3.52 0.17", "C 2.50 2.85 0.38", "C 3.76 -0.71 0.61", "C -3.84 0.71 -0.65", "C -2.47 -2.82 -0.58", "C -1.21 -3.47 -0.30", "C -3.84 -0.71 -0.65", "C -2.70 -1.47 -1.09", "C -2.70 1.47 -1.09", "C -1.95 0.66 -1.95", "C -2.47 2.82 -0.58", "C 0.05 -2.77 -0.02", "C 1.26 -3.52 0.17", "C -1.96 -0.66 -1.95", "C 0.17 -1.38 0.11"]}, "run_times": ["relaxation with r²SCAN+rVV10 in our DFT code (2 atoms): 4 s on 8 vCPUs (AMD EPYC).", "starting structures, relaxed by the learned potential PET-MAD-S 1.6 (72 atoms): 62 s on 4 vCPUs (AMD EPYC).", "r²SCAN+rVV10 relaxations in our DFT code, with searches for lower electronic states, 8 runs (72 to 73 atoms): 69 to 181 s each on 16 vCPUs (AMD EPYC).", "a search for resting places and paths, by the learned potential PET-MAD-S 1.6 (73 atoms): 464 s on 8 vCPUs (AMD EPYC).", "r²SCAN+rVV10 climbing elastic band in our DFT code, with a search for lower electronic states at its top, 3 runs (73 atoms): 673 to 953 s each on 16 vCPUs (AMD EPYC).", "single points in our DFT code, with searches for lower electronic states, by r²SCAN+rVV10, rev-vdW-DF2, RPBE, 4 runs (1 to 73 atoms): 31 to 376 s each on 16 vCPUs (AMD EPYC).", "HSE06+rVV10 single point in our DFT code, started from r²SCAN+rVV10's, with searches for lower electronic states, 2 runs (72 to 73 atoms): 23 to 33 s each on one H100.", "HSE06+rVV10 single point in our DFT code, started from r²SCAN+rVV10's, with searches for lower electronic states, 2 runs (1 to 73 atoms): 22 to 39 s each on one H200.", "single points in our DFT code, with searches for lower electronic states, by r²SCAN+rVV10 (72 atoms): 144 s on 16 vCPUs (AMD EPYC).", "r²SCAN+rVV10 relaxation of the solid metal in our DFT code (1 atoms): 8 s on 8 vCPUs (AMD EPYC)."]}